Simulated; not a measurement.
{"material": "amorphous Ga₀.₉Sr₀.₁O₁.₄₅ on 4H-SiC", "family": "amorphous insulators on GaN and silicon carbide", "design": {"channel": "4H-SiC", "host": "Ga", "guest": "Sr", "share": 0.1, "nitrogen": 0}, "what": "one cell of amorphous Ga₀.₉Sr₀.₁O₁.₄₅", "formula": "Ga44Sr5O71", "method": "Quenched from the melt with the learned potential PET-MAD, which also gave the vibrations, and relaxed with its cell in r²SCAN (our DFT code). The gap with vibrations is from one snapshot, so its difference from the gap at rest is noisy. A gap is at Γ. It passes over one filled level for every 20 anions, and up to as many empty ones that are spread over fewer than ten atoms. The optical permittivity is from r²SCAN in VASP.", "check_against_measurements": {"summary": "Barriers for holes were compared with 18 photoemission values from three groups, mostly of simple oxides on GaN. A change of insulator within one group's values was 0.63 eV off, against 1.03 eV for predicting no change, but among the metal oxides alone it was hardly better than predicting no change. Barriers for electrons failed the same check (1.6 eV off, no better than no change), and oxynitrides, the interface's own dipole and the other properties are unchecked.", "properties": {"barrier for holes": {"bar": "missed, with an error in a change of 0.63 eV, where 0.5 was allowed and predicting no change gives 1.03", "least_change_taken_as_resolved": "0.65 eV"}}, "failed": {"barrier for electrons": "an error in a change of 1.63 eV, against a bar of 0.50 and 1.60 for predicting no change"}}, "known_limit": "Against 12 measured cases on GaN and SiC, ten of this method's conduction edges were within about 0.8 eV, as often high as low. MgO's was about 3 eV too low, and that of an oxide of Al and Ti 1.5 eV too high. So a change in the barrier for electrons between insulators was no better than predicting none.", "caveats": ["By our own rule, a cell is partly crystallised if its cations' strongest Bragg peak is over half a perfect crystal's. Glassy ones have 0.15 to 0.4 of it, and some lie between.", "The hybrid's gaps of these glasses can miss those of real films by about 2 eV either way. Silica's is 9.9 eV against a measured 8.9 (Afanas'ev and Stesmans, 2000), and MgO's barriers on GaN are 2.3 eV for holes and 0.1 for electrons, against a measured 1.2 and 2.8 (Supardan and colleagues, 2019)."], "quench_ps": 15.0, "partly_crystallised": false, "density_g_cm3": 4.819, "optical_permittivity_zz": 3.282, "gap_ev": {"r2scan": 2.811, "hse06": 3.949, "dielectric_dependent_pbe0": 5.226, "dielectric_dependent_pbe0_with_vibrations": 4.773}, "cations": {"Ga": {"anions_around": 4.318, "median_bond_angstrom": 1.873}, "Sr": {"anions_around": 7.4, "median_bond_angstrom": 2.638}}, "largest_force_left_ev_angstrom": 0.037, "structure_from_learned_potential": {"lattice_angstrom": [[11.714, 0.0, 0.0], [0.0, 11.714, 0.0], [0.0, 0.0, 11.714]], "sites_fractional": [["Sr", 0.9897, 0.9874, 0.2991], ["Ga", 0.6736, 0.1074, 0.2787], ["Ga", 0.2754, 0.9791, 0.0703], ["Ga", 0.2923, 0.8451, 0.3435], ["Ga", 0.0769, 0.7339, 0.7682], ["O", 0.758, 0.079, 0.9434], ["O", 0.8881, 0.4135, 0.7022], ["O", 0.7453, 0.6567, 0.1812], ["O", 0.0147, 0.4535, 0.9327], ["Ga", 0.4068, 0.9038, 0.8178], ["O", 0.106, 0.5789, 0.7727], ["Ga", 0.1343, 0.5679, 0.9542], ["O", 0.2401, 0.2892, 0.4993], ["O", 0.3945, 0.6401, 0.0822], ["Ga", 0.9048, 0.316, 0.5723], ["Ga", 0.282, 0.3671, 0.2142], ["O", 0.6221, 0.69, 0.93], ["Ga", 0.4212, 0.4948, 0.0125], ["O", 0.3621, 0.1063, 0.0606], ["Ga", 0.6952, 0.839, 0.4218], ["O", 0.4079, 0.7598, 0.8655], ["O", 0.1551, 0.8624, 0.4336], ["O", 0.0499, 0.1972, 0.3151], ["O", 0.5506, 0.2214, 0.6702], ["O", 0.9848, 0.4113, 0.4743], ["O", 0.272, 0.5007, 0.9318], ["Ga", 0.1446, 0.7096, 0.5045], ["O", 0.1273, 0.3335, 0.7387], ["Ga", 0.4409, 0.2043, 0.1475], ["O", 0.3673, 0.3965, 0.6949], ["O", 0.9536, 0.4013, 0.165], ["O", 0.2787, 0.8477, 0.1684], ["Ga", 0.9257, 0.5564, 0.4497], ["O", 0.2111, 0.5723, 0.5153], ["O", 0.5427, 0.7319, 0.6744], ["O", 0.7475, 0.8204, 0.5725], ["O", 0.5916, 0.1889, 0.176], ["O", 0.0992, 0.7315, 0.929], ["Ga", 0.6284, 0.8729, 0.6777], ["Ga", 0.3816, 0.2542, 0.4294], ["O", 0.9892, 0.684, 0.5233], ["O", 0.5615, 0.9019, 0.5276], ["Ga", 0.4872, 0.7402, 0.9983], ["Ga", 0.2655, 0.6889, 0.157], ["Ga", 0.0969, 0.3035, 0.4212], ["Sr", 0.7288, 0.2198, 0.7905], ["Ga", 0.232, 0.9046, 0.5829], ["Ga", 0.8059, 0.1514, 0.0707], ["Ga", 0.872, 0.7199, 0.2445], ["O", 0.5693, 0.4904, 0.0902], ["O", 0.3358, 0.9632, 0.687], ["O", 0.1692, 0.3186, 0.1129], ["O", 0.5737, 0.7467, 0.3619], ["Ga", 0.4421, 0.1004, 0.6718], ["O", 0.3466, 0.8167, 0.4998], ["O", 0.1531, 0.419, 0.3147], ["Ga", 0.5929, 0.6149, 0.7832], ["Ga", 0.6111, 0.2574, 0.5255], ["O", 0.7352, 0.8746, 0.7992], ["O", 0.182, 0.7691, 0.6568], ["O", 0.8416, 0.8061, 0.3719], ["O", 0.9621, 0.9415, 0.9351], ["Ga", 0.9821, 0.8035, 0.0121], ["Ga", 0.6471, 0.3942, 0.9998], ["O", 0.4068, 0.1118, 0.5103], ["Ga", 0.0491, 0.0646, 0.9913], ["Ga", 0.507, 0.0152, 0.4334], ["O", 0.9461, 0.9602, 0.5085], ["O", 0.4826, 0.5218, 0.8575], ["O", 0.5108, 0.341, 0.4434], ["O", 0.5735, 0.3123, 0.8886], ["Sr", 0.5781, 0.5229, 0.3177], ["O", 0.9428, 0.7957, 0.72], ["Ga", 0.4861, 0.7423, 0.5157], ["O", 0.7518, 0.6193, 0.7426], ["Ga", 0.5062, 0.3787, 0.7613], ["Ga", 0.8909, 0.4127, 0.0218], ["O", 0.1189, 0.1327, 0.8749], ["Sr", 0.321, 0.5946, 0.7249], ["Sr", 0.2522, 0.2847, 0.9307], ["O", 0.5295, 0.8514, 0.0947], ["O", 0.7769, 0.5438, 0.49], ["Ga", 0.8195, 0.7417, 0.8031], ["O", 0.964, 0.6005, 0.3031], ["Ga", 0.8369, 0.9869, 0.8472], ["Ga", 0.2523, 0.3009, 0.6572], ["O", 0.4185, 0.9448, 0.3183], ["Ga", 0.2157, 0.0518, 0.7855], ["O", 0.6082, 0.4741, 0.6862], ["Ga", 0.7347, 0.6418, 0.0285], ["O", 0.2838, 0.9599, 0.9044], ["O", 0.965, 0.1799, 0.0592], ["O", 0.1263, 0.0084, 0.1113], ["O", 0.39, 0.3485, 0.0829], ["Ga", 0.5334, 0.8554, 0.2441], ["O", 0.7495, 0.3106, 0.5751], ["O", 0.0068, 0.2045, 0.549], ["Ga", 0.0602, 0.5051, 0.2228], ["O", 0.5338, 0.9876, 0.7561], ["O", 0.3469, 0.231, 0.2793], ["O", 0.8763, 0.0808, 0.7281], ["O", 0.8581, 0.7211, 0.9551], ["Ga", 0.986, 0.0629, 0.6176], ["O", 0.7767, 0.299, 0.02], ["O", 0.372, 0.4759, 0.2863], ["Ga", 0.0413, 0.2593, 0.1741], ["O", 0.3147, 0.1743, 0.7401], ["O", 0.1298, 0.009, 0.6567], ["Ga", 0.9028, 0.8173, 0.5489], ["O", 0.6435, 0.9513, 0.3108], ["O", 0.7711, 0.5007, 0.9692], ["O", 0.815, 0.1031, 0.2183], ["Ga", 0.7542, 0.4952, 0.6363], ["O", 0.4531, 0.5933, 0.486], ["Ga", 0.0272, 0.4431, 0.7713], ["Ga", 0.321, 0.5602, 0.406], ["O", 0.1392, 0.5966, 0.1178], ["O", 0.9679, 0.8127, 0.164], ["O", 0.271, 0.6877, 0.3149], ["O", 0.6271, 0.1284, 0.4307]]}, "structure_after_r2scan": {"lattice_angstrom": [[11.929, -0.065, -0.134], [-0.065, 11.826, 0.248], [-0.134, 0.248, 11.344]], "sites_fractional": [["Sr", 0.9951, 0.9902, 0.2953], ["Ga", 0.6711, 0.1084, 0.275], ["Ga", 0.2799, 0.9804, 0.0697], ["Ga", 0.2932, 0.8449, 0.3377], ["Ga", 0.075, 0.7344, 0.7631], ["O", 0.7621, 0.075, 0.9466], ["O", 0.8891, 0.41, 0.7034], ["O", 0.7414, 0.6627, 0.1861], ["O", 0.0128, 0.4548, 0.9318], ["Ga", 0.4033, 0.9002, 0.8172], ["O", 0.1032, 0.581, 0.7698], ["Ga", 0.135, 0.5662, 0.9522], ["O", 0.242, 0.2891, 0.5], ["O", 0.4013, 0.6358, 0.0897], ["Ga", 0.9007, 0.3132, 0.5703], ["Ga", 0.278, 0.3684, 0.2152], ["O", 0.6202, 0.6884, 0.9314], ["Ga", 0.4237, 0.4949, 0.0142], ["O", 0.3593, 0.1119, 0.0595], ["Ga", 0.6914, 0.8412, 0.4171], ["O", 0.4019, 0.7547, 0.8622], ["O", 0.157, 0.8647, 0.4249], ["O", 0.0539, 0.1949, 0.319], ["O", 0.55, 0.22, 0.6733], ["O", 0.9831, 0.4107, 0.473], ["O", 0.2728, 0.5064, 0.9319], ["Ga", 0.1427, 0.71, 0.5], ["O", 0.1351, 0.3422, 0.74], ["Ga", 0.4376, 0.2086, 0.1485], ["O", 0.371, 0.3963, 0.6978], ["O", 0.9557, 0.3986, 0.1667], ["O", 0.2868, 0.8425, 0.1631], ["Ga", 0.9281, 0.556, 0.4519], ["O", 0.2056, 0.5723, 0.52], ["O", 0.5474, 0.7306, 0.6751], ["O", 0.7466, 0.8242, 0.5722], ["O", 0.5875, 0.1966, 0.1727], ["O", 0.0975, 0.731, 0.9277], ["Ga", 0.6267, 0.8735, 0.6781], ["Ga", 0.3817, 0.2588, 0.4317], ["O", 0.9897, 0.6863, 0.5192], ["O", 0.5598, 0.9031, 0.525], ["Ga", 0.4881, 0.7374, 0.9969], ["Ga", 0.2704, 0.6838, 0.1554], ["Ga", 0.0947, 0.3003, 0.4277], ["Sr", 0.7299, 0.2237, 0.7933], ["Ga", 0.2292, 0.9063, 0.578], ["Ga", 0.8148, 0.1502, 0.071], ["Ga", 0.8705, 0.7225, 0.2453], ["O", 0.5697, 0.481, 0.0988], ["O", 0.3323, 0.9659, 0.6833], ["O", 0.1681, 0.3209, 0.1094], ["O", 0.5672, 0.7509, 0.3608], ["Ga", 0.4416, 0.1013, 0.6761], ["O", 0.3473, 0.8201, 0.4986], ["O", 0.1513, 0.4164, 0.317], ["Ga", 0.5963, 0.6111, 0.7838], ["Ga", 0.6118, 0.2515, 0.5233], ["O", 0.7372, 0.8755, 0.8004], ["O", 0.1812, 0.7699, 0.6534], ["O", 0.837, 0.8059, 0.3721], ["O", 0.9646, 0.9416, 0.9343], ["Ga", 0.9855, 0.8005, 0.011], ["Ga", 0.6481, 0.3868, 0.012], ["O", 0.4064, 0.1141, 0.5106], ["Ga", 0.0531, 0.0615, 0.9915], ["Ga", 0.4982, 0.0182, 0.4335], ["O", 0.9462, 0.9619, 0.5041], ["O", 0.4844, 0.5195, 0.8568], ["O", 0.5122, 0.3412, 0.4425], ["O", 0.5765, 0.3093, 0.8957], ["Sr", 0.5698, 0.5257, 0.3202], ["O", 0.9421, 0.7958, 0.7145], ["Ga", 0.4834, 0.744, 0.5149], ["O", 0.7539, 0.6201, 0.7473], ["Ga", 0.5095, 0.3772, 0.7634], ["Ga", 0.8895, 0.4151, 0.0195], ["O", 0.1231, 0.1307, 0.8717], ["Sr", 0.3195, 0.5934, 0.7246], ["Sr", 0.2538, 0.2841, 0.9301], ["O", 0.522, 0.857, 0.0829], ["O", 0.7823, 0.5439, 0.4917], ["Ga", 0.8205, 0.7451, 0.7995], ["O", 0.9616, 0.5992, 0.2983], ["Ga", 0.8368, 0.9876, 0.848], ["Ga", 0.2558, 0.3036, 0.6597], ["O", 0.418, 0.9506, 0.3109], ["Ga", 0.2164, 0.0508, 0.7828], ["O", 0.6178, 0.4696, 0.6915], ["Ga", 0.7359, 0.6421, 0.0306], ["O", 0.2866, 0.957, 0.9051], ["O", 0.9709, 0.1717, 0.0623], ["O", 0.1347, 0.0046, 0.1151], ["O", 0.3859, 0.3518, 0.0837], ["Ga", 0.5288, 0.8639, 0.237], ["O", 0.7506, 0.2971, 0.5721], ["O", 0.0079, 0.2082, 0.5548], ["Ga", 0.0579, 0.5054, 0.2252], ["O", 0.5305, 0.9818, 0.7574], ["O", 0.3442, 0.2314, 0.28], ["O", 0.8759, 0.0836, 0.7249], ["O", 0.8603, 0.7187, 0.9571], ["Ga", 0.9848, 0.0611, 0.6164], ["O", 0.7826, 0.2968, 0.0154], ["O", 0.3647, 0.4749, 0.2931], ["Ga", 0.0438, 0.2611, 0.1734], ["O", 0.3163, 0.1732, 0.7417], ["O", 0.1278, 0.0061, 0.654], ["Ga", 0.8993, 0.8177, 0.5405], ["O", 0.6457, 0.9514, 0.2978], ["O", 0.7665, 0.5007, 0.9804], ["O", 0.8137, 0.1104, 0.2265], ["Ga", 0.7603, 0.4999, 0.6441], ["O", 0.4454, 0.5954, 0.4947], ["Ga", 0.0301, 0.4432, 0.7674], ["Ga", 0.3158, 0.5584, 0.4124], ["O", 0.1427, 0.5943, 0.1183], ["O", 0.9686, 0.8145, 0.1658], ["O", 0.267, 0.6868, 0.3178], ["O", 0.6201, 0.125, 0.4283]]}, "run_times": ["r²SCAN and HSE06 on the channel's crystal in our DFT code (8 atoms): 8 s on 16 vCPUs (Intel Xeon).", "melt, quench and vibrations of the glass with PET-MAD, 6 runs (120 atoms): 3,302 to 3,759 s each on 4 vCPUs (AMD EPYC).", "r²SCAN relaxation of the glass in our DFT code, 6 runs (120 atoms): 122 to 417 s each on 16 vCPUs (AMD EPYC, Intel Xeon).", "levels of the glass in our DFT code, once with HSE06 and twice with dielectric-dependent PBE0, 6 runs (120 atoms): 398 to 7,417 s each on 16 vCPUs (AMD EPYC, Intel Xeon).", "melt and quench of the insulator on the channel with PET-MAD, 10 runs (295 atoms): 1,034 to 2,156 s each on 16 vCPUs (AMD EPYC, Intel Xeon).", "r²SCAN relaxation of the stack in our DFT code, 10 runs (391 atoms): 227 to 566 s each on 16 vCPUs (AMD EPYC, Intel Xeon)."]}